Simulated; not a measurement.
{"formula": "Sc2Ir", "space_group": "Fd-3m", "property": "plasma frequency and Fermi velocity", "method": {"name": "r²SCAN", "program": "The DFT code and BoltzTraP2 26.3.1", "known_error": "In our tests on 28 metals, its plasma frequencies missed the measured ones by 13% in the median and were mostly too high, most of all in the magnets Fe and FeSn, at 1.7 and 2.6 times the measured."}, "notes": ["BoltzTraP2 interpolated the bands from 120 irreducible k-points. The sums over the Fermi surface are at 300 K, without spin–orbit coupling. The plasma frequency is Drude's, unscreened. All electrons are taken to have one mean free path λ, which isn't calculated. Correlations that make electrons heavier are left out.", "The remaining notes are on the crystal's structure and ground state.", "A real form can lie above another if it is made at high pressure or temperature. DFT can also misrank two forms, as r²SCAN puts rutile above anatase, and hcp Co above bcc."], "values": {"plasma_frequency_eV": 1.43, "rms_fermi_velocity_1e5_m_per_s": 1.15, "resistivity_times_mean_free_path_1e-16_ohm_m2": 30.1}, "structure": {"origin_choice": 2, "cell": {"a": 12.273}, "sites": [["Sc", "16c", 0, 0, 0], ["Sc", "48f", 0.4367, 0.125, 0.125], ["Ir", "32e", 0.2156, 0.2156, 0.2156]], "relaxed_in": "r²SCAN", "starting_structure": "a calculated one from the Materials Project"}, "ground_state": {"method": "r²SCAN", "program": "dft", "energy_above_hull_meV_per_atom": 49, "magnetic_order": "none"}, "notes_on_the_results": {"notes": ["On their own k-mesh, these sums have 1.14 states per eV and atom at the Fermi level.", "The remaining notes are on the crystal's structure and ground state.", "Another structure of this formula, one built by analogy in space group I4/mcm, lies 23 meV per atom below the crystal."]}, "run_times": {"this_property": ["r²SCAN single point with band energies, 7 runs (24 atoms, 5×5×5 k-mesh): from 13 s (bands at 16 k-points) to 73 s (bands at 320 k-points) on 16 vCPUs (AMD EPYC), summing to 4.7 min.", "BoltzTraP2, band interpolation and Boltzmann transport, 4 runs (24 atoms): from 3 s (12 bands, 16 irreducible k-points) to 5 s (11 bands, 120 irreducible k-points) on 4 vCPUs (AMD EPYC), summing to 15 s.", "Together these used 76 vCPU-minutes."]}}